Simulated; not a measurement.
{"formula": "KAgTiBr6", "space_group": "P-31c", "property": "Bader charges", "method": {"name": "r²SCAN+rVV10, with Bader's analysis of the density", "program": "our DFT code", "known_error": "In our tests on over 100 crystals, our DFT code's and VASP's mean charges of an element differed by 0.01 e in the median, and by about 0.3 e at most, in perchlorates, where our DFT code's match a calculation with all the electrons."}, "notes": ["A Bader charge is not an oxidation state: in a salt it's usually smaller, and in an alloy it also counts how the atoms share the space.", "Our own script averages the atoms' charges, and gives any maximum of the density on a bond between two like atoms of a non-metal or metalloid to those atoms.", "The remaining notes are on the crystal's structure and ground state.", "r²SCAN+rVV10 puts Cu's and Ag's filled d levels too high, so such a compound's gap is typically 1 to 2 eV too narrow, and can close."], "structure": {"cell": {"a": 7.085, "c": 13.074}, "sites": [["K", "2b", 0, 0, 0], ["Ag", "2c", "1/3", "2/3", 0.25], ["Ti", "2d", "2/3", "1/3", 0.25], ["Br", "12i", 0.0339, 0.3906, 0.6374]], "relaxed_in": "r²SCAN+rVV10", "starting_structure": "a calculated one from the Alexandria database"}, "values": {"mean_charges_e": {"K": 0.85, "Ag": 0.56, "Ti": 1.95, "Br": -0.56}, "mean_basin_volumes_Å3": {"K": 21.8, "Ag": 20.2, "Ti": 9.2, "Br": 38.1}}, "ground_state": {"method": "r²SCAN+rVV10", "program": "our DFT code", "energy_above_hull_meV_per_atom": 57, "magnetic_order": "none"}, "run_times": {"this_property": ["Our DFT code, r²SCAN+rVV10 single point with Bader charges (18 atoms, 75 k-points): 11 s on 16 vCPUs (AMD EPYC)."]}}